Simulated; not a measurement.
{"formula": "C14H15NO2", "space_group": "P-1", "property": "spin–orbit splittings at the band edges", "method": {"name": "r²SCAN with spin–orbit coupling", "program": "dft", "known_error": "In our tests on 11 semiconductors with no atom heavier than tellurium, r²SCAN's split-off energies were typically 5% under the measured ones (in Carrier and Wei, arXiv:cond-mat/0403409), while its gaps are usually too narrow, and its spin splittings have had only one test against measurement (Sakano et al., arXiv:1205.3005)."}, "notes": ["The bands, and so the gap, were made self-consistent with spin–orbit coupling, with no atom moved.", "The crystal has an inversion, which with time reversal keeps every level twofold, so no band's spins are split.", "Coordinates of k are in the reciprocal axes of the conventional cell.", "The remaining notes are on the crystal's structure and ground state.", "In a crystal of molecules, the gap in r²SCAN+rVV10 was typically 35 to 45% narrower than by G₀W₀ in our tests."], "values": {"r²SCAN_gap_without_the_coupling_eV": 3.01, "r²SCAN_gap_with_the_coupling_eV": 3.01, "valence_top_at": "near k = (0.15, −0.04, 0.31)", "conduction_bottom_at": "zone-boundary point k = (0, 0.5, 0.5)", "valence_spin_splitting_meV": 0, "valence_spin_splitting_coefficient_α_eV_Å": 0, "conduction_spin_splitting_meV": 0, "conduction_spin_splitting_coefficient_α_eV_Å": 0}, "structure": {"cell": {"a": 6.901, "b": 8.487, "c": 10.226, "alpha": 64.7, "beta": 89.6, "gamma": 83.45}, "sites": [["C", "2i", 0.1628, 0.0368, 0.3376], ["C", "2i", 0.1748, 0.7308, 0.1745], ["C", "2i", 0.225, 0.585, 0.6046], ["C", "2i", 0.223, 0.3104, 0.1532], ["C", "2i", 0.2214, 0.4922, 0.109], ["C", "2i", 0.2514, 0.2416, 0.0529], ["C", "2i", 0.2497, 0.6001, 0.9653], ["C", "2i", 0.278, 0.3515, 0.9073], ["C", "2i", 0.2769, 0.5317, 0.8637], ["C", "2i", 0.3015, 0.2828, 0.7999], ["C", "2i", 0.3013, 0.3062, 0.5727], ["C", "2i", 0.3107, 0.6478, 0.7082], ["C", "2i", 0.3369, 0.114, 0.8087], ["C", "2i", 0.3364, 0.1295, 0.6651], ["H", "2i", 0.0359, 0.0272, 0.2788], ["H", "2i", 0.0654, 0.6108, 0.5985], ["H", "2i", 0.0727, 0.8052, 0.0814], ["H", "2i", 0.1368, 0.9834, 0.4528], ["H", "2i", 0.1181, 0.7487, 0.2675], ["H", "2i", 0.2494, 0.1025, 0.0855], ["H", "2i", 0.2448, 0.7818, 0.681], ["H", "2i", 0.2495, 0.7399, 0.9303], ["H", "2i", 0.2799, 0.6511, 0.4966], ["H", "2i", 0.2925, 0.9623, 0.3205], ["H", "2i", 0.2865, 0.3734, 0.4561], ["H", "2i", 0.3192, 0.7757, 0.1513], ["H", "2i", 0.366, -0.0054, 0.9073], ["H", "2i", 0.3642, 0.0246, 0.6318], ["H", "2i", 0.4677, 0.6521, 0.6928], ["O", "2i", 0.1907, 0.215, 0.2956], ["O", "2i", 0.1873, 0.5475, 0.2147], ["N", "2i", 0.2832, 0.3973, 0.6555]], "relaxed_in": "r²SCAN+rVV10", "starting_structure": "a measured one from the Crystallography Open Database"}, "ground_state": {"method": "r²SCAN+rVV10", "program": "dft", "energy_above_hull_meV_per_atom": 195, "magnetic_order": "none"}, "notes_on_the_results": {"notes": ["Without the coupling, neither edge is a threefold level that lies clear of the other bands, so no split-off energy is given.", "The remaining notes are on the crystal's structure and ground state.", "Its volume ends 6% smaller than in the measured structure from which it began. The calculation leaves out thermal and zero-point expansion."]}, "run_times": {"this_property": ["r²SCAN single point, 2 runs (64 atoms): 11 s (24 k-points) and 26 s (90 k-points) on 16 vCPUs (Intel Xeon).", "r²SCAN single point with band energies, 2 runs (64 atoms, 24 k-points): 14 s (bands at 15 k-points) and 50 s (bands at 86 k-points) on 16 vCPUs (Intel Xeon).", "r²SCAN+SOC single point with band energies (64 atoms, 24 k-points, with a search for the band edges over many further k-points): 29 s on 16 vCPUs (Intel Xeon).", "Together these used 35 vCPU-minutes."]}}